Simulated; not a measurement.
{"formula": "SrPdPuO6", "space_group": "P-31c", "property": "magnetic ordering temperature, exchange couplings and magnons", "method": {"name": "r²SCAN fit to collinear orders' energies, with a classical Monte Carlo", "program": "The DFT code and UppASD 6.0.2", "known_error": "Our tests had too few crystals with such spins to give its error."}, "notes": ["These values belong to the calculated collinear order, which may well not be the real one, and another order would have others.", "The couplings are from the energies of collinear orders, with the relaxed crystal held. 10 runs were made, in cells of up to 36 atoms. The k-meshes have 32 to 75 points. The order's distortion, which is averaged out of the structure, is left out of these runs too. It lowers the calculated order, so the model can understate that order's stability and its ordering temperature.", "The Curie–Weiss temperature is much rougher than an ordering temperature, and can have the wrong sign where couplings compete.", "With the same couplings, quantum spins S would have mean-field and Curie–Weiss temperatures (S + 1)/S times as large as these classical ones.", "The remaining notes are on the crystal's structure and ground state.", "A partly filled 5f shell has several states in r²SCAN, and a calculation can end in one that is up to 0.1 eV per atom above the lowest, with another gap and another ranking of the magnetic orders.", "r²SCAN puts the filled 5f levels of plutonium too high and the empty ones too low, so the real gap may be much wider than r²SCAN's, as it was by 1.5 to 2 eV in our tests of three dioxides.", "r²SCAN can choose the wrong magnetic order, or give one to a crystal that really has none."], "caution": "Some of these results are doubtful; see the notes after them.", "structure": {"cell": {"a": 5.312, "c": 10.962}, "sites": [["Sr", "2b", 0, 0, 0], ["Pd", "2c", "1/3", "2/3", 0.25], ["Pu", "2d", "2/3", "1/3", 0.25], ["O", "12i", -0.0077, 0.3582, 0.6477]], "relaxed_in": "r²SCAN", "starting_structure": "a calculated one from the Alexandria database"}, "values": {"neel_temperature_K": null}, "ground_state": {"method": "r²SCAN", "program": "dft", "energy_above_hull_meV_per_atom": 69, "magnetic_order": "antiferromagnetic", "kind_of_order_is_decided_in_this_method": false}, "notes_on_the_results": {"notes": ["The fit is too poor for any of the figures below to be given as a value. Such a misfit comes from couplings of more than two spins, from orbitals that are filled differently in different orders, or from longer couplings than could be fitted.", "They are fitted to E = −Σ J e·e over pairs of unit vectors, so a positive J favours parallel spins. There are 3 couplings, out to 8.2 Å, which take in those of longer bonds. Of the couplings, 2 are too small to tell from none, and taken as none. The fit misses the energies by 6.6 meV per spin, where those energies span 28 meV per spin. The spins are Pu 2.0 μB, by the orders' net moments. Spin–orbit coupling is left out, and the functional describes the f moments of Pu badly, so what follows may be far from the truth.", "The chief couplings in meV, each with the first atom's number of such neighbours and how their spins lie: Pu–Pu −3.01 (6 at 5.31 Å, 67% opposed).", "All of one atom's couplings add up to: Pu +6.02 meV. In such a sum each counts as positive where it favours this order. In the model, parallel spins lie 12 meV per spin above this order, with the structure held.", "Cooled in UppASD, the model ends in a spiral or canted state, 1.5 meV per spin below this order. That gain is 33.3% of the cooled state's energy. In that state the Pu–Pu pairs at 5.31 Å that are parallel in this order have a mean cosine of −0.50, and the Pu–Pu pairs at 5.31 Å that are opposed in this order have a mean cosine of −0.50. The gain is under twice what the fit misses its own energies by, so it doesn't show which state is really lower.", "In a classical Monte Carlo (UppASD) the cooled state orders at 11 K, against 35 K in mean field. That state isn't the collinear order that was calculated. In one direction its order has next to no stiffness, since its layers or chains are hardly coupled or since couplings cancel, and a lone layer or chain of such spins never quite orders. So the Monte Carlo's figure is only an estimate: the temperature at which the order spreads across the finite sample that was simulated, or across one of its layers. Whether and where the real crystal orders would depend on its anisotropy and on quantum fluctuations, which are left out. The Curie–Weiss temperature is −70 K for these classical spins.", "The remaining notes are on the crystal's structure and ground state.", "The ground state's moments on plutonium are the spins alone, without the orbital moments that spin–orbit coupling brings. The real moments on plutonium, and their order, may be quite different, or they may vanish.", "The magnetic order is undecided, since the lowest states are too close to rank with confidence.", "In its magnetic order, a distortion strains the crystal by up to 0.2% and shifts atoms by up to 0.03 Å, which is averaged out in the structure that is given."]}, "run_times": {"this_property": ["r²SCAN single point, 8 runs (36 atoms, spin-polarised): from 36 s (48 k-points) to 2.4 min (32 k-points) on 16 vCPUs (Intel Xeon), summing to 10 min.", "r²SCAN single point, 2 runs (18 atoms, 75 k-points, spin-polarised): 64 s to 1.8 min each on 4 vCPUs (Intel Xeon).", "UppASD, classical Heisenberg Monte Carlo temperature scan with the model's ground state (4 spins and 12 couplings per cell, supercells of some thousands of spins): 68 s on 16 vCPUs (Intel Xeon).", "Together these used 3.3 vCPU-hours."]}}